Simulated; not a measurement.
{"formula": "Y4AuTe2S", "space_group": "P2/m", "property": "electric field gradients and quadrupole couplings", "method": {"name": "r²SCAN+rVV10", "program": "dft", "known_error": "These runs use's own PAW data, which differ from the ground state's."}, "notes": ["The gradients are for atoms at rest. Vzz is the tensor's principal value of largest size. A coupling is the size of eQVzz/h, for the isotope's tabulated quadrupole moment Q (Stone, IAEA, INDC(NDS)-0833, 2021). A site's number counts its element's sites in the structure's order.", "Spin–orbit coupling is left out, which can move the gradients at and beside Au and Te. In our tests it moved some heavy elements' by next to nothing, and Bi's in Bi₂Se₃ by over half."], "caution": "Some of these results are doubtful; see the notes after them.", "structure": {"cell": {"a": 7.348, "b": 4.08, "c": 7.397, "beta": 108.26}, "sites": [["Y", "2m", 0.2643, 0, 0.7824], ["Y", "2n", 0.2388, 0.5, 0.221], ["Au", "1a", 0, 0, 0], ["Te", "1f", 0, 0.5, 0.5], ["Te", "1g", 0.5, 0, 0.5], ["S", "1e", 0.5, 0.5, 0]], "relaxed_in": "r²SCAN+rVV10", "starting_structure": "a calculated one from the Alexandria database"}, "values": {"sites": {"Y1": {"Vzz_1e21_V_per_m2": -4.47, "asymmetry": 0.35}, "Y2": {"Vzz_1e21_V_per_m2": 3.17, "asymmetry": 0.28}, "Au": {"Vzz_1e21_V_per_m2": -29.0, "asymmetry": 0.73, "Vzz_axis": "at 67° to its shortest bond (to Y)", "isotope": "197Au", "quadrupole_coupling_size_MHz": 384, "highest_NQR_line_MHz": 208}, "Te1": {"Vzz_1e21_V_per_m2": 6.07, "asymmetry": 0.04}, "Te2": {"Vzz_1e21_V_per_m2": 6.71, "asymmetry": 0.27}, "S": {"Vzz_1e21_V_per_m2": -1.04, "asymmetry": 0.33, "isotope": "33S", "quadrupole_coupling_size_MHz": 1.74, "highest_NQR_line_MHz": 0.887}}}, "ground_state": {"method": "r²SCAN+rVV10", "program": "dft", "energy_above_hull_meV_per_atom": 48, "magnetic_order": "none"}, "notes_on_the_results": {"notes": ["By Löwdin's projections in the DFT code, Au's d orbitals hold 9.51 electrons, and dxy + dx²−y² − (dxz + dyz)/2 − dz² is +0.02, with z along the axis of Vzz. These counts move charge from anions to cations, so they compare only between sites with like neighbours, and to about 0.03 electron. A positive imbalance makes Vzz more positive, but uneven p orbitals, which aren't counted, often outweigh it.", "The gradient at Au is less sure than the known error says. Those of linear gold(I) were 11 to 38% too small, and those of square-planar gold(III) up to 1.9 mm/s off, most of all where the measured one is near zero.", "At Y1, Y2, Te1, Te2 and S, a coarser mesh of k-points may change the gradient by up to a quarter, or by 0.04 × 10²¹ V/m² where it is small."]}, "run_times": {"this_property": ["r²SCAN+rVV10 single point with electric field gradients (8 atoms, 1,760 k-points): 81 s on 16 vCPUs (Intel Xeon).", "r²SCAN+rVV10 single point with electric field gradients on a coarser k-mesh as a check (8 atoms, 936 k-points): 68 s on 4 vCPUs (Intel Xeon).", "r²SCAN+rVV10 single point (8 atoms, 420 k-points): 10 s on 16 vCPUs (AMD EPYC).", "Together these used 29 vCPU-minutes."]}}